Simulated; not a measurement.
{"formula": "IrPd4Al5", "space_group": "P4/mmm", "property": "plasma frequency and Fermi velocity", "method": {"name": "r²SCAN", "program": "The DFT code and BoltzTraP2 26.3.1", "known_error": "In our tests on 28 metals, its plasma frequencies missed the measured ones by 13% in the median and were mostly too high, most of all in the magnets Fe and FeSn, at 1.7 and 2.6 times the measured."}, "notes": ["BoltzTraP2 interpolated the bands from 366 irreducible k-points. The sums over the Fermi surface are at 300 K, without spin–orbit coupling. The plasma frequency is Drude's, unscreened. All electrons are taken to have one mean free path λ, which isn't calculated. Correlations that make electrons heavier are left out."], "values": {"plasma_frequency_eV": 6.16, "rms_fermi_velocity_1e5_m_per_s": 8.68, "resistivity_times_mean_free_path_1e-16_ohm_m2": 11.6, "lowest_plasma_frequency_eV": 5.97, "highest_plasma_frequency_eV": 6.25, "resistivity_times_mean_free_path_along_best_axis_1e-16_ohm_m2": 10.9, "resistivity_times_mean_free_path_along_worst_axis_1e-16_ohm_m2": 13.2}, "structure": {"cell": {"a": 2.993, "c": 15.667}, "sites": [["Ir", "1a", 0, 0, 0], ["Pd", "2g", 0, 0, 0.1981], ["Pd", "2g", 0, 0, 0.4001], ["Al", "1d", 0.5, 0.5, 0.5], ["Al", "2h", 0.5, 0.5, 0.0976], ["Al", "2h", 0.5, 0.5, 0.2994]], "relaxed_in": "r²SCAN", "starting_structure": "a calculated one from the Alexandria database"}, "ground_state": {"method": "r²SCAN", "program": "dft", "energy_above_hull_meV_per_atom": 34, "magnetic_order": "none"}, "notes_on_the_results": {"notes": ["The plasma frequency is 6.25 eV in the ab plane and 5.97 along c, with a root mean square of 6.16. On their own k-mesh, these sums have 0.27 states per eV and atom at the Fermi level.", "The resistivity times λ is 10.9 × 10⁻¹⁶ Ω m² in the ab plane and 13.2 along c, with a harmonic mean of 11.6."]}, "run_times": {"this_property": ["r²SCAN single point with band energies (10 atoms, 324 k-points, bands at 63 k-points): 17 s on 4 vCPUs (AMD EPYC).", "r²SCAN single point with band energies, 4 runs (10 atoms, 324 k-points): from 8 s (bands at 366 k-points) to 12 s (bands at 156 k-points) on 16 vCPUs (AMD EPYC), summing to 39 s.", "BoltzTraP2, band interpolation and Boltzmann transport, 3 runs (10 atoms, 6 bands): from 12 s (63 irreducible k-points) to 13 s (156 irreducible k-points) on 4 vCPUs (AMD EPYC), summing to 37 s.", "Together these used 14 vCPU-minutes."]}}